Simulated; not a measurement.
{"formula": "ThTi2O6", "space_group": "C2/m", "property": "band gap", "method": {"name": "HSE06, without phonons or spin–orbit coupling, but for the values that name the coupling", "program": "dft"}, "notes": ["HSE06's band edges were sought on its k-mesh, at points where the ground state's bands lie at or near their edges, and where its own levels pointed to a narrower gap. So a place that symmetry doesn't fix is usually taken from those bands, and is only rough.", "The change that spin–orbit coupling makes to the gap is from HSE06 made self-consistent with it.", "Coordinates of k are in the reciprocal axes of the conventional cell."], "structure": {"cell": {"a": 9.852, "b": 3.823, "c": 7.05, "beta": 119.07}, "sites": [["Th", "2a", 0, 0, 0], ["Ti", "4i", 0.1765, 0, 0.6062], ["O", "4i", 0.0237, 0, 0.6879], ["O", "4i", 0.2791, 0, 0.4056], ["O", "4i", 0.3439, 0, 0.8899]], "relaxed_in": "r²SCAN", "starting_structure": "a measured one from the Crystallography Open Database"}, "values": {"band_gap_eV": 4.68, "gap_type": "indirect", "valence_top_at": "near k = (0.42, 0.27, 0.06)", "conduction_bottom_at": "zone-boundary point k = (1, 0, −0.5)", "least_direct_gap_eV": 4.94, "least_direct_gap_at": "Γ", "band_gap_with_spin_orbit_eV": 4.61, "least_direct_gap_with_spin_orbit_eV": 4.84}, "ground_state": {"method": "r²SCAN", "program": "dft", "energy_above_hull_meV_per_atom": 0, "band_gap_eV": 3.44, "band_gap_with_spin_orbit_eV": 3.38, "magnetic_order": "none"}, "notes_on_the_results": {"on_the_method": {"known_error": "In our tests on 35 oxides of early transition metals to which it gave over 4 eV, HSE06's gap was always wider than the measured one, mostly an edge of absorption, by 1.0 eV on average."}}, "run_times": {"this_property": ["HSE06 single point with band energies, 2 runs (9 atoms): 10 s (60 k-points, bands at 9 k-points) and 11 s (36 k-points, bands at 2 k-points) on 16 vCPUs (AMD EPYC).", "HSE06+SOC single point with band energies (9 atoms, 36 k-points, bands at 2 k-points): 47 s on 16 vCPUs (AMD EPYC).", "Together these used 18 vCPU-minutes."]}}